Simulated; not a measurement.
{"formula": "Li4BaAs2", "space_group": "R-3m", "property": "band gap", "method": {"name": "HSE06, without phonons or spin–orbit coupling, but for the values that name the coupling", "program": "dft", "known_error": "In our tests on 150 semiconductors to which it gave 1 to 4 eV, HSE06 missed the measured gap by 0.3 eV on average, and was up to about 1 eV too narrow in ionic ones."}, "notes": ["In our tests on 16 gaps under 4 eV, HSE06 with the coupling was 0.2 eV narrower than measured on average, and it can be 1 eV narrower in an ionic crystal.", "Coordinates of k are in the reciprocal axes of the conventional cell."], "values": {"band_gap_eV": 1.24, "gap_type": "indirect", "valence_top_at": "Γ", "conduction_bottom_at": "zone-boundary point k = (0, 0.5, 1)", "least_direct_gap_eV": 1.79, "least_direct_gap_at": "Γ", "band_gap_with_spin_orbit_eV": 1.15}, "structure": {"cell": {"a": 4.472, "c": 25.068}, "sites": [["Li", "6c", 0, 0, 0.1384], ["Li", "6c", 0, 0, 0.4344], ["Ba", "3a", 0, 0, 0], ["As", "6c", 0, 0, 0.2428]], "relaxed_in": "r²SCAN", "starting_structure": "a calculated one, made by putting other elements into a structure from the Materials Project or the Crystallography Open Database and relaxing it with the learned potential PET-OMat"}, "ground_state": {"method": "r²SCAN", "program": "dft", "energy_above_hull_meV_per_atom": 0, "band_gap_eV": 1.02, "magnetic_order": "none"}, "notes_on_the_results": {"notes": ["The gap with spin–orbit coupling is HSE06's, less the 0.09 eV that the coupling takes from the gap in r²SCAN on this structure."]}, "run_times": {"this_property": ["HSE06 single point with band energies (7 atoms, 108 k-points, bands at 3 k-points): 16 s on 16 vCPUs (Intel Xeon).", "r²SCAN+SOC single point with band energies (7 atoms, 64 k-points, with a search for the band edges over many further k-points): 10 s on 16 vCPUs (Intel Xeon).", "Together these used 6.9 vCPU-minutes.", "Of these, the runs added for a study of the band edges with spin–orbit coupling (methods run: r²SCAN+SOC) used 2.7 vCPU-minutes.", "A calculation may also rest on runs that weren't added for it."]}}